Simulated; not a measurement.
{"material": "amorphous Al₇₁Si₂₉ oxynitride with 43% N", "family": "silicate glasses and oxynitrides", "design": {"base": "Al", "second": "Si", "second_percent": 29, "third": null, "third_percent": 0, "fourth": null, "fourth_percent": 0, "nitrogen": 43}, "nominal_atomic_percent": {"Al": 30.16, "N": 24.73, "O": 32.78, "Si": 12.32}, "method": "One cell of this glass, which learned potentials quenched from the melt and DFT then relaxed. One cell's values scatter about the glass's. Springs kept the hot anions from pairing. So fast a quench leaves more disorder than a real glass has, and the composition may really crystallise or unmix. VASP then calculated the cells in r²SCAN+rVV10 at one k-point, without spin. A cell counts as relaxed if no force is over 0.15 eV/Å. A learned potential proposes how the ions follow a strain or a field, and directions in which it slides are pinned. That can leave one cell's modulus a fifth too high. The moduli are Voigt's averages, an upper bound. Neighbours are counted within 1.32 times the cation's usual distance to its three nearest anions, and their means are over the cations. The mean bond length averages each kind of bond's median. The formation energy is from the elements' crystals and molecules, whose runs had their own cutoff and k-meshes, with no correction. The electrons' responses are plain r²SCAN's. The spectrum is of independent electrons on a finer mesh, with the empty bands raised by HSE06's shift. Tauc's line is fitted where α is 30,000 to 200,000 per cm, and no gap is given where it ends well below the cells' lowest transitions. The index is at 633 nm, from ε∞ in a finite field, with that spectrum's dispersion.", "check_against_measurements": {"summary": "Against measurements on dense films and bulk glasses of oxides and oxynitrides, this method's mean error, and its root-mean-square error in a change, were: density 1% low and 5% (45 cases); Young's modulus 18% low and 21% (29 cases); index 1% high and 3% (34 cases); dielectric constant κ 3% low and 37% (76 cases); Tauc gap 13% low and 23% (31 cases, and 1 with no value). Over amorphous materials of all sorts, they were 1% high and 2% for 50 bond lengths, and 1% high and 13% for 53 coordination numbers. No formation energy or thermal conductivity was compared.", "properties": {"density": {"bar": "met", "least_change_taken_as_resolved": "12%"}, "Young's modulus": {"bar": "missed, with an error in a change of 21% (23% among films), against a bar of 11% and 64% for predicting no change", "least_change_taken_as_resolved": "26%"}, "refractive index": {"bar": "missed, with an error in a change of 4.1% among films, against a bar of 3.5% and 19% for predicting no change", "least_change_taken_as_resolved": "7%"}, "dielectric constant κ": {"bar": "missed, with an error in a change of 37% (45% among films), against a bar of 15% and 90% for predicting no change", "least_change_taken_as_resolved": "57%"}, "Tauc gap": {"bar": "missed, with an error in a change of 23%, against a bar of 9% and 39% for predicting no change", "least_change_taken_as_resolved": "26%"}, "mean bond length": {"bar": "missed, with an error in a change of 2.7% among films, against a bar of 2% and 22% for predicting no change", "least_change_taken_as_resolved": "4%"}, "mean coordination number": {"bar": "missed, with an error in a change of 13% (15% among films), against a bar of 10% and 69% for predicting no change", "least_change_taken_as_resolved": "17%"}}}, "atoms_in_the_cell": {"Al": 31, "N": 25, "O": 33, "Si": 12}, "density_g_per_cm3": 3.045, "youngs_modulus_gpa": 185.222, "mean_coordination": 4.256, "mean_bond_length_angstrom": 1.811, "formation_energy_ev_per_atom": -2.268, "static_dielectric_constant": 9.154, "refractive_index": 1.833, "tauc_gap_ev": 4.853, "bulk_modulus_gpa": 145.917, "shear_modulus_gpa": 71.879, "electronic_dielectric_constant": 3.285, "hse06_gap_between_levels_at_gamma_ev": 3.65, "failures": [], "structure_from_the_learned_potential": {"cubic_cell_side_angstrom": 10.394, "positions_angstrom": {"Al": [[8.253, 9.404, 1.493], [8.188, 5.743, 4.583], [3.11, 3.22, 2.507], [3.613, 1.806, 10.196], [4.332, 3.403, 7.776], [5.693, 8.985, 3.629], [9.801, 3.763, 6.122], [2.929, 4.886, 10.29], [6.188, 3.847, 2.904], [3.536, 0.416, 7.447], [7.504, 2.42, 5.112], [1.789, 4.773, 6.65], [1.97, 8.253, 2.504], [9.192, 3.531, 2.863], [10.084, 1.054, 3.2], [8.442, 2.373, 0.748], [1.972, 2.141, 5.472], [2.388, 7.468, 4.957], [0.784, 1.28, 8.323], [8.489, 8.462, 5.982], [7.784, 0.0, 9.27], [5.235, 6.019, 9.639], [3.294, 7.665, 7.554], [9.944, 3.685, 8.623], [0.646, 6.887, 7.648], [1.24, 2.222, 0.732], [4.248, 6.282, 2.352], [6.954, 6.661, 2.009], [9.817, 8.079, 3.231], [5.27, 8.909, 9.018], [2.266, 9.346, 9.96]], "N": [[2.757, 9.292, 1.314], [9.649, 9.937, 5.812], [3.484, 9.271, 8.558], [9.753, 5.104, 3.591], [6.522, 8.9, 5.669], [6.699, 5.82, 0.346], [0.757, 8.091, 9.474], [0.918, 3.559, 5.201], [5.201, 7.241, 8.139], [4.807, 0.763, 6.12], [9.541, 0.103, 8.468], [6.433, 10.003, 8.187], [8.065, 4.1, 5.692], [4.643, 1.035, 1.083], [7.544, 0.829, 0.45], [2.827, 3.227, 0.607], [4.325, 10.329, 3.567], [0.058, 5.034, 7.446], [6.792, 6.284, 5.939], [9.86, 2.304, 7.251], [1.175, 8.68, 4.143], [1.826, 0.643, 6.726], [10.056, 2.264, 1.711], [5.539, 7.432, 2.79], [7.542, 1.134, 6.34]], "O": [[8.646, 3.729, 9.922], [1.907, 4.425, 2.832], [4.279, 4.589, 9.084], [9.588, 9.851, 2.586], [9.329, 7.85, 7.599], [8.346, 7.744, 2.151], [4.104, 1.794, 8.535], [1.914, 0.741, 9.841], [4.562, 4.397, 2.597], [5.762, 3.819, 6.939], [0.515, 7.445, 1.77], [3.407, 2.397, 4.302], [7.6, 5.226, 8.279], [1.626, 8.133, 6.612], [8.889, 2.149, 4.03], [1.682, 5.865, 5.166], [1.341, 5.565, 10.375], [4.059, 7.584, 5.858], [8.555, 8.893, 10.098], [2.864, 3.397, 6.84], [0.659, 2.685, 9.469], [1.002, 0.902, 4.402], [9.304, 6.228, 10.215], [2.295, 1.429, 2.185], [2.376, 6.139, 7.79], [5.854, 9.136, 0.258], [7.094, 5.319, 3.254], [8.983, 7.398, 4.692], [5.983, 2.387, 4.105], [2.917, 6.994, 3.251], [6.757, 9.981, 2.477], [7.582, 3.269, 1.985], [3.94, 6.225, 0.552]], "Si": [[5.694, 7.446, 6.399], [9.122, 0.811, 6.843], [4.634, 1.322, 4.528], [0.958, 4.795, 4.057], [3.454, 0.228, 2.095], [6.291, 0.036, 6.575], [0.377, 6.783, 0.257], [7.998, 5.314, 9.856], [6.983, 4.849, 6.802], [9.689, 8.816, 8.906], [0.93, 9.921, 5.426], [6.059, 0.154, 1.057]]}}, "structure_relaxed_by_dft": {"cubic_cell_side_angstrom": 10.381, "positions_angstrom": {"Al": [[8.248, 9.391, 1.494], [8.188, 5.736, 4.572], [3.111, 3.216, 2.5], [3.618, 1.812, 10.189], [4.333, 3.39, 7.761], [5.688, 8.968, 3.624], [9.785, 3.766, 6.138], [2.924, 4.879, 10.262], [6.181, 3.84, 2.893], [3.523, 0.417, 7.443], [7.5, 2.422, 5.1], [1.785, 4.756, 6.639], [1.967, 8.243, 2.511], [9.172, 3.535, 2.852], [10.072, 1.064, 3.185], [8.436, 2.371, 0.735], [1.972, 2.143, 5.461], [2.381, 7.46, 4.957], [0.782, 1.285, 8.322], [8.469, 8.452, 5.974], [7.774, 10.359, 9.256], [5.232, 6.007, 9.624], [3.285, 7.645, 7.548], [9.948, 3.692, 8.623], [0.649, 6.867, 7.64], [1.243, 2.232, 0.737], [4.23, 6.269, 2.347], [6.948, 6.651, 2.016], [9.804, 8.071, 3.23], [5.263, 8.888, 9.002], [2.266, 9.336, 9.948]], "N": [[2.757, 9.278, 1.316], [9.622, 9.931, 5.806], [3.484, 9.257, 8.544], [9.744, 5.112, 3.563], [6.509, 8.896, 5.638], [6.686, 5.81, 0.358], [0.761, 8.071, 9.464], [0.909, 3.563, 5.208], [5.189, 7.226, 8.12], [4.797, 0.764, 6.122], [9.539, 0.094, 8.46], [6.442, 9.953, 8.159], [8.06, 4.1, 5.681], [4.647, 1.047, 1.095], [7.541, 0.823, 0.44], [2.831, 3.229, 0.604], [4.318, 10.31, 3.57], [0.056, 5.032, 7.447], [6.777, 6.276, 5.918], [9.84, 2.307, 7.263], [1.175, 8.679, 4.148], [1.814, 0.642, 6.713], [10.044, 2.273, 1.703], [5.527, 7.415, 2.788], [7.529, 1.144, 6.34]], "O": [[8.63, 3.728, 9.9], [1.908, 4.41, 2.839], [4.29, 4.572, 9.072], [9.585, 9.846, 2.58], [9.314, 7.835, 7.586], [8.338, 7.733, 2.151], [4.104, 1.788, 8.529], [1.905, 0.738, 9.826], [4.558, 4.393, 2.591], [5.756, 3.795, 6.912], [0.511, 7.442, 1.774], [3.403, 2.393, 4.292], [7.559, 5.232, 8.268], [1.628, 8.109, 6.617], [8.881, 2.15, 4.019], [1.675, 5.86, 5.169], [1.332, 5.549, 0.002], [4.05, 7.58, 5.848], [8.553, 8.876, 10.093], [2.865, 3.382, 6.824], [0.667, 2.692, 9.467], [0.991, 0.916, 4.392], [9.289, 6.226, 10.189], [2.298, 1.432, 2.176], [2.379, 6.112, 7.793], [5.847, 9.134, 0.249], [7.096, 5.303, 3.246], [8.978, 7.391, 4.69], [5.976, 2.38, 4.099], [2.904, 6.978, 3.253], [6.756, 9.966, 2.476], [7.564, 3.25, 1.972], [3.928, 6.221, 0.543]], "Si": [[5.684, 7.439, 6.381], [9.107, 0.818, 6.842], [4.631, 1.32, 4.526], [0.95, 4.791, 4.051], [3.454, 0.229, 2.097], [6.285, 0.038, 6.563], [0.373, 6.775, 0.263], [7.977, 5.312, 9.841], [6.966, 4.843, 6.783], [9.683, 8.796, 8.895], [0.913, 9.923, 5.414], [6.059, 0.162, 1.054]]}}, "run_times": ["melt and quench on the learned potential PET-MAD-S 1.6 (with VASP's single points, to correct its pressure), 6 runs (99 to 101 atoms): 7,157 to 7,454 s each on 4 vCPUs (AMD EPYC).", "r²SCAN+rVV10 relaxation in VASP, 6 runs (99 to 101 atoms): 201 to 348 s each on 16 vCPUs (AMD EPYC).", "r²SCAN response to a field in VASP, 4 runs (99 to 101 atoms): 656 to 964 s each on 16 vCPUs (AMD EPYC).", "r²SCAN+rVV10 force constants in VASP, 4 runs (99 to 101 atoms): 469 to 556 s each on 16 vCPUs (AMD EPYC, Intel Xeon).", "r²SCAN+rVV10 elastic constants in VASP, 6 runs (99 to 101 atoms): 706 to 1,037 s each on 16 vCPUs (AMD EPYC, Intel Xeon).", "HSE06 levels in VASP, 4 runs (99 to 101 atoms): 110 to 158 s each on 16 vCPUs (AMD EPYC).", "r²SCAN optical spectrum in VASP, 4 runs (99 to 101 atoms): 228 to 405 s each on 16 vCPUs (AMD EPYC, Intel Xeon)."]}